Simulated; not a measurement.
{"formula": "CaPd4Zn2", "space_group": "Fmmm", "property": "Bader charges", "method": {"name": "r²SCAN, with Bader's analysis of the density", "program": "our DFT code", "known_error": "In our tests on over 100 crystals, our DFT code's and VASP's mean charges of an element differed by 0.01 e in the median, and by about 0.3 e at most, in perchlorates, where our DFT code's match a calculation with all the electrons."}, "notes": ["Sites are numbered by element in the order of the structure's list, and are given only where an element's atoms differ by 0.05 e or more.", "A Bader charge is not an oxidation state: in a salt it's usually smaller, and in an alloy it also counts how the atoms share the space.", "Our own script averages the atoms' charges, and gives any maximum of the density on a bond between two like atoms of a non-metal or metalloid to those atoms.", "Electrons between the atoms, as in an electride, count as an atom's unless the density has a maximum there."], "values": {"mean_charges_e": {"Ca": 1.4, "Pd": -0.48, "Zn": 0.25}, "charges_of_unlike_sites_e": {"Pd1": -0.45, "Pd2": -0.5}, "mean_basin_volumes_Å3": {"Ca": 12.9, "Pd": 18.8, "Zn": 13.8}}, "structure": {"cell": {"a": 5.396, "b": 8.685, "c": 9.888}, "sites": [["Ca", "4a", 0, 0, 0], ["Pd", "8f", 0.25, 0.25, 0.25], ["Pd", "8h", 0, 0.3164, 0], ["Zn", "8i", 0, 0, 0.3047]], "relaxed_in": "r²SCAN", "starting_structure": "a calculated one from the Alexandria database"}, "ground_state": {"method": "r²SCAN", "program": "our DFT code", "energy_above_hull_meV_per_atom": 98, "magnetic_order": "none"}, "run_times": {"this_property": ["Our DFT code, r²SCAN single point with Bader charges (7 atoms, 864 k-points): 33 s on 4 vCPUs (AMD EPYC)."]}}